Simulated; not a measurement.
{"property": "adsorption energy", "adsorbate": "SiH3(NMe2)", "adsorbate_name": "(dimethylamino)silane", "adsorbate_formula": "C2H9NSi", "surface": "a free monolayer of MoS₂", "series": ["Adsorption of the dimethylaminosilanes on a free monolayer of MoS₂, changing the number of amino groups", "Adsorption of the monoaminosilanes on a free monolayer of MoS₂, changing the amino group", "Adsorption of SiH3(NMe2) on layered materials, changing the material"], "definition": "The energy of the slab with one adsorbate, less those of the relaxed clean slab and the free adsorbate, so that a negative one means binding. It has no zero-point, thermal or spin–orbit term.", "method": "Plane-wave PAW DFT, with a dipole correction and Gaussian smearing of 0.01 eV, extrapolated to none. r²SCAN+rVV10 relaxed the slabs at a cutoff of 570 eV with a shifted 2×2 mesh. rev-vdW-DF2, RPBE-D3, HSE06-D3 and ωB97M-V are self-consistent single points on those structures, at 510 eV (570 for ωB97M-V). D3 is the dftd3 library's, with zero damping for RPBE and Becke–Johnson damping for HSE06. The free adsorbate is in a box, at Γ, relaxed from a conformer that the learned potential OrbMol chose. The DFT code's cutoffs are the middle of a smooth edge, and its single points have its search for lower electronic states. The slab's runs have no spin, and that with the adsorbate was tested for a magnetic state.", "slab": "The sheet has the bulk crystal's lattice, and one atom is held so that it can't drift. Its cell has 32 S and 16 Mo, and one adsorbate on one side, which is 0.72 per nm².", "search": "The learned potential PET-MAD with D3 and another learned potential proposed poses from 240 starts and 48 further moves. DFT took a few steps in 10 trials, and went on to relax 4. The search was for the whole molecule, and didn't look for its reactions, whose products may lie much lower. Starts were put in contact, so a barrier may lie between the gas and a structure here.", "known_errors": "Against 9 measured energies of hydrocarbons, N₂ and CO on graphite or graphene, r²SCAN+rVV10 passed our check. It missed them by 0.01 eV on average (3% of their mean), and changes between like cases by 0.02 eV (7%). The other methods' errors in the energies were 6% in rev-vdW-DF2 and 6% in RPBE-D3. None of those adsorbates had Si, so this case counts as unchecked. In 76 adsorptions of molecules on silicon and, less often, its oxide and nitride, mostly weak ones, the mean differences from our values corrected to CCSD(T) were 8% (0.05 eV) for r²SCAN+rVV10, 10% for rev-vdW-DF2, 12% for ωB97M-V, 15% for RPBE-D3 and 17% for HSE06-D3. In 70 random cases, two searches that were at least as thorough as this one differed by over 0.05 eV in five (by up to 1.2 eV, or about 50%), and in a sixth only one of them found a minimum with the molecule whole. So a lower structure is missed in a few per cent or more. In 25 cases, 1.3 to 2 times the area moved the energy by 0.02 eV on average (1%), and 0.19 at most. In 27 cases on nine crystalline faces, a slab half as thick again moved it by 0.01 eV on average (1%) and 0.08 at most, but on rutile TiO₂(110) the thickness moved it by up to 0.3 eV (12%).", "adsorption_energy_eV": {"r²SCAN+rVV10": -0.45, "rev-vdW-DF2": -0.45, "RPBE-D3": -0.5, "HSE06-D3": -0.64, "ωB97M-V": -0.55}, "agreement": "The 5 functionals agree on the sign. They span 0.19 eV, or 42% of r²SCAN+rVV10's value.", "in_r²SCAN+rVV10": {"geometry": {"about": "A bond here is a distance within 0.4 Å of the sum of two covalent radii, or 0.3 Å with H.", "binding": "No atom of it is within bonding distance of the surface, and it has no ordinary hydrogen bond.", "pair_that_comes_nearest_to_a_bond_ang": {"adsorbate H to surface S": 2.92}, "height_of_its_lowest_N_over_the_outermost_S_ang": 2.99, "its_most_changed_bonds_free_and_adsorbed_ang": {"Si–N": [[1.717, 1.727]]}, "largest_move_in_the_slab_but_for_H_ang": {"S": 0.01}, "shortest_distance_to_its_periodic_images_ang": 8.04}, "parts_of_the_energy_eV": {"straining_the_slab": 0.0, "straining_the_adsorbate": 0.01, "joining_the_two_in_those_shapes": -0.46}, "rVV10's_term_within_the_whole_eV": -0.32, "bader_charges_e": {"net_on_the_adsorbate's_atoms": 0.02}, "dipole_of_the_free_adsorbate_debye": 1.03, "shift_of_the_vacuum_level_on_adsorption_eV": -0.17, "structure": {"about": "In Å, from the slab's nearest atom, with z along the outward normal.", "cell_ang": [[12.693, 0.0, 0.0], [-6.346, 10.992, 0.0], [0.0, 0.0, 24.0]], "adsorbate": ["Si -3.05 -1.75 3.41", "H -2.97 -3.12 2.85", "H -4.19 -1.00 2.85", "H -3.26 -1.87 4.89", "C -1.54 0.52 3.25", "N -1.59 -0.91 2.99", "C -0.33 -1.58 3.26", "H -0.75 0.97 2.65", "H -1.33 0.75 4.31", "H -2.48 0.99 2.98", "H 0.46 -1.12 2.65", "H -0.02 -1.51 4.31", "H -0.39 -2.63 2.99"], "nearest_atoms_of_the_slab": ["S 0.00 0.00 0.00", "S -3.17 0.00 0.01", "S -1.58 -2.75 0.01", "S -1.59 2.75 0.01", "S 1.59 -2.75 0.01", "S -4.76 -2.75 0.01", "S -6.34 0.00 0.01", "S -3.17 -5.49 0.01", "S 1.59 2.75 0.01", "S 3.17 0.00 0.01"]}}, "orbital_levels_from_the_vacuum_eV": {"about": "A thin slab's edges differ from a thick crystal's, and may be those of either face. An empty level within 1.2 eV of the vacuum is left out.", "r²SCAN+rVV10": {"clean_slab_over_the_whole_zone": {"highest_filled": -6.16, "lowest_empty": -4.4}, "free_adsorbate": {"highest_filled": -5.36}, "clean_slab_on_the_mesh": {"highest_filled": -6.19, "lowest_empty": -4.34}, "with_the_adsorbate_on_the_mesh": {"highest_filled": -5.59, "lowest_empty": -4.17, "shares_of_those_on_the_adsorbate": [0.95, 0.0]}}, "HSE06": {"clean_slab_over_the_whole_zone": {"highest_filled": -6.38, "lowest_empty": -4.23}, "free_adsorbate": {"highest_filled": -6.06}, "clean_slab_on_the_mesh": {"highest_filled": -6.44, "lowest_empty": -4.16}, "with_the_adsorbate_on_the_mesh": {"highest_filled": -6.19, "lowest_empty": -4.02, "shares_of_those_on_the_adsorbate": [0.83, 0.0]}}}, "runs_below": "They are those on the slab with its adsorbate, and any that ran out of memory. The references' had like inputs, and are left out with their warnings. The first steps were stopped after six on purpose, which the DFT code can call a failure.", "run_times": ["relaxations with a learned potential, and not DFT (61 atoms): 14 s on one shared H100.", "search for poses with the learned potential PET-MAD-S 1.6.0 and D3 (61 atoms): 763 s on 16 vCPUs (AMD EPYC).", "r²SCAN+rVV10 first steps from several poses in the DFT code, 3 runs (61 atoms): 327 to 779 s each on 8 vCPUs (AMD EPYC).", "r²SCAN+rVV10 relaxation, 3 runs (61 atoms): 71 to 315 s each on 8 vCPUs (AMD EPYC).", "r²SCAN+rVV10 single point, 2 runs (61 atoms): 686 to 841 s each on 8 vCPUs (AMD EPYC).", "rev-vdW-DF2 and RPBE single points (61 atoms): 105 s on 8 vCPUs (AMD EPYC).", "HSE06 single point (61 atoms): 25 s on one H200.", "ωB97M-V single point (61 atoms): 47 s on one H200."]}